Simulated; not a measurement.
{"formula": "HfMn10Si2", "space_group": "Cmcm", "property": "Bader charges", "method": {"name": "r²SCAN, with Bader's analysis of the density", "program": "our DFT code", "known_error": "In our tests on over 100 crystals, our DFT code's and VASP's mean charges of an element differed by 0.01 e in the median, and by about 0.3 e at most, in perchlorates, where our DFT code's match a calculation with all the electrons."}, "notes": ["Sites are numbered by element in the order of the structure's list, and are given only where an element's atoms differ by 0.05 e or more.", "A Bader charge is not an oxidation state: in a salt it's usually smaller, and in an alloy it also counts how the atoms share the space.", "Our own script averages the atoms' charges, and gives any maximum of the density on a bond between two like atoms of a non-metal or metalloid to those atoms.", "Electrons between the atoms, as in an electride, count as an atom's unless the density has a maximum there.", "The values leave out spin–orbit coupling.", "The remaining notes are on the crystal's structure and ground state.", "r²SCAN can give a metal moments that are too large, or that the real one lacks, and can choose the wrong order.", "r²SCAN's large moments on Mn made several metals' volumes over 5% too large in our tests."], "caution": "The crystal's structure or ground state is in some doubt; see the notes after the results.", "structure": {"cell": {"a": 8.638, "b": 9.88, "c": 8.424}, "sites": [["Hf", "4c", 0, 0.1212, 0.25], ["Mn", "8e", 0.22, 0, 0], ["Mn", "8f", 0, 0.1552, 0.5982], ["Mn", "8f", 0, 0.3854, 0.0771], ["Mn", "8g", 0.1523, 0.6238, 0.25], ["Mn", "8g", 0.2658, 0.867, 0.25], ["Si", "8d", 0.25, 0.25, 0]], "relaxed_in": "r²SCAN", "starting_structure": "a calculated one from the Alexandria database"}, "values": {"mean_charges_e": {"Hf": 1.48, "Mn": 0.03, "Si": -0.88}, "charges_of_unlike_sites_e": {"Mn1": 0.0, "Mn2": -0.04, "Mn3": 0.16, "Mn4": 0.17, "Mn5": -0.15}, "mean_basin_volumes_Å3": {"Hf": 15.2, "Mn": 13.3, "Si": 15.7}}, "ground_state": {"method": "r²SCAN", "program": "our DFT code", "energy_above_hull_meV_per_atom": 86, "magnetic_order": "ferrimagnetic", "kind_of_order_is_decided_in_this_method": false}, "notes_on_the_results": {"notes": ["The remaining notes are on the crystal's structure and ground state.", "The magnetic order is undecided, since the lowest states are too close to rank with confidence."]}, "run_times": {"this_property": ["Our DFT code, r²SCAN single point with Bader charges (26 atoms, 256 k-points, spin-polarised): 2.5 min on 16 vCPUs (Intel Xeon)."]}}